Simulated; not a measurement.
{"formula": "RhGa3", "space_group": "P4_2/mnm", "property": "relaxed structure and ground state", "method": {"name": "RPBE", "program": "dft", "in_general": "The crystal is relaxed with density functional theory in a plane-wave PAW code, using RPBE, a GGA functional, with spin. DFT starts from a learned potential's guess (PET-MAD or PET-OMat) where that lies near the starting structure, and from the starting structure too where the guess goes far. A few collinear magnetic orders are tried wherever a moment survives, and the relaxation keeps the starting symmetry unless such an order lowers it. All this is at 0 K, for perfectly ordered crystals, without zero-point energy, spin–orbit coupling, a Hubbard U or long-range dispersion forces."}, "values": {"volume_Å3_per_atom": 18.35, "density_g_per_cm3": 7.06, "formation_energy_eV_per_atom": -0.416, "band_gap_eV": 0.0, "magnetic_order": "none"}, "structure": {"cell": {"a": 6.598, "c": 6.745}, "sites": [["Rh", "4f", 0.1602, 0.1602, 0], ["Ga", "4c", 0, 0.5, 0], ["Ga", "8j", 0.3536, 0.3536, 0.2538]], "relaxed_in": "RPBE", "starting_structure": "a calculated one from the Materials Project", "before_relaxation": {"space_group": "P4_2/mnm", "cell": {"a": 6.484, "c": 6.594}, "sites": [["Rh", "4f", 0.1601, 0.1601, 0], ["Ga", "4c", 0, 0.5, 0], ["Ga", "8j", 0.3571, 0.3571, 0.2493]]}}, "notes_on_the_results": {"notes": ["Relaxed RhGa₃: space group P4_2/mnm, 16 atoms in the primitive cell, 18.35 Å³ per atom, 7.06 g/cm³", "Neighbours: Rh has 8 Ga (2 at 2.48, 2 at 2.49 and 4 at 2.62 Å) and 1 Rh at 2.99 Å. Ga1 has 2 Rh at 2.48 Å (180° apart) and 8 Ga (4 at 3.02 and 4 at 3.05 Å). Ga2 has 3 Rh (1 at 2.49 and 2 at 2.62 Å) and 5 Ga (1 at 2.73, 2 at 3.02 and 2 at 3.05 Å).", "Formation energy: −0.416 eV per atom, from fcc Rh (space group Fm-3m) and α-Ga (space group Cmce).", "Magnetism: no moments survive from a start with parallel spins.", "Band gap (RPBE): none, as the valence and conduction bands overlap, by at least 0.61 eV. The density of states at the Fermi level, averaged over about 0.1 eV, is 0.21 per eV per atom."]}, "run_times": {"this_calculation": ["RPBE single point, 4 runs (16 atoms): from 6 s (108 k-points, light settings) to 13 s (320 k-points) on 4 vCPUs (AMD EPYC), summing to 36 s.", "RPBE relaxation (16 atoms, 128 k-points, 7 steps): 18 s on 4 vCPUs (AMD EPYC).", "RPBE single point with band energies, 2 runs (16 atoms, 150 k-points): 25 s (bands at 251 k-points) and 29 s (bands at 98 k-points) on 16 vCPUs (Intel Xeon).", "RPBE single point with band energies, 2 runs (16 atoms, 150 k-points): 10 s (bands at 7 k-points) and 12 s (bands at 9 k-points) on 4 vCPUs (AMD EPYC).", "Together these used 19 vCPU-minutes."]}}